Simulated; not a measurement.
{"formula": "LaTmO3", "space_group": "Pnma", "property": "point defect", "of": {"defect": "interstitial Tm"}, "method": {"name": "HSE06 supercell at one k-point, with the atoms held where r²SCAN left them after a search in PBEsol, and corrected for its size, with the 4f electrons of Tm held in the core, as many as Tm³⁺ has", "program": "VASP 6.6.1, with our DFT code for the band gap and the permittivities, and pydefect 0.10.1 for the correction", "known_error": "This sort of defect wasn't checked systematically, but donors' levels deeper than 0.1 eV were 0.3 eV from measured ones on average, and anion vacancies' 0.5 eV; any level at which the 4f shell of Tm gains or loses an electron is missing, and so is any charge that needs one."}, "notes": ["Charges from +3 to −3 were calculated, in a supercell of 80 atoms whose images lie 11.7 Å apart. There, at one mean-value k-point, away from Γ, VASP relaxed 22 defect structures with PBEsol, and then, with r²SCAN, the best at each charge that the defect held. A relaxation stops, often at its first step in the second functional, once it is predicted to gain under 4 meV more in the first or 8 meV in the second, and that gain is counted. One that runs out of steps may have up to 50 meV left. The size correction (after Kumagai and Oba) uses a static permittivity of 27 to 38 by axis.", "Each charge's spin was chosen at a k-point that splits degenerate levels, and in PBEsol unless another came close there, so a higher one may be the true one. Only its likeliest places were calculated, so a lower one may have been missed. Only the nearest neighbours are listed, so longer bonds may be left out.", "The remaining notes are on the crystal's structure and ground state.", "Tm is calculated as trivalent, with its 4f electrons held in the core, so their moment and levels are left out. Its PAW file is pslibrary's, regenerated with an added f projector that was set by agreement with VASP.", "Tm's empty 4f level may really lie below the conduction band, and narrow the gap.", "The gap in r²SCAN is usually too narrow, unless a real 4f level lies inside it."], "caution": "Some of these results are doubtful; see the notes after them.", "structure": {"cell": {"a": 6.017, "b": 8.394, "c": 5.828}, "sites": [["La", "4c", 0.0487, 0.25, 0.4854], ["Tm", "4a", 0, 0, 0], ["O", "4c", 0.4485, 0.25, 0.6212], ["O", "8d", 0.196, 0.5645, 0.6944]], "relaxed_in": "r²SCAN", "starting_structure": "a calculated one from the Materials Project"}, "values": {"host_band_gap_eV": 6.45, "stable_charges": [3, 2, 1, 0, -1, -2, -3], "transition_levels": [{"charges": "+3/+2", "above_valence_band_eV": 4.61, "below_conduction_band_eV": 1.84}, {"charges": "+2/+1", "above_valence_band_eV": 4.96, "below_conduction_band_eV": 1.49}, {"charges": "+1/0", "above_valence_band_eV": 5.05, "below_conduction_band_eV": 1.4}, {"charges": "0/-1", "above_valence_band_eV": 5.26, "below_conduction_band_eV": 1.19}, {"charges": "-1/-2", "above_valence_band_eV": 5.38, "below_conduction_band_eV": 1.07}, {"charges": "-2/-3", "above_valence_band_eV": 5.47, "below_conduction_band_eV": 0.98}]}, "ground_state": {"method": "r²SCAN", "program": "our DFT code", "energy_above_hull_meV_per_atom": 0, "magnetic_order_without_4f_moments": "none"}, "notes_on_the_results": {"notes": ["VASP then ran HSE06 on seven of the defect's structures and on the perfect cell, with the atoms held. Those are the states that were stable in r²SCAN or might become so, and the hybrid hasn't tested any other charge. The valence-band top is the perfect cell's highest level, moved by r²SCAN's step from its k-point to the true top, and the gap of 6.4 eV is HSE06's by our DFT code. The 4f electrons of Tm are held in the core, so any band edge, level or trapping that they would bring is left out.", "As the Fermi level rises through the gap, the defect's charge goes from +3 to +2, then +1, then 0, then −1, then −2, then −3. (+3/+2) lies 4.61 eV above the valence-band top and 1.84 eV below the conduction-band bottom. (+2/+1) lies 4.96 eV above the valence-band top and 1.49 eV below the conduction-band bottom. (+1/0) lies 5.05 eV above the valence-band top and 1.40 eV below the conduction-band bottom. (0/−1) lies 5.26 eV above the valence-band top and 1.19 eV below the conduction-band bottom. (−1/−2) lies 5.38 eV above the valence-band top and 1.07 eV below the conduction-band bottom. (−2/−3) lies 5.47 eV above the valence-band top and 0.98 eV below the conduction-band bottom.", "Counting from the valence-band top, the study from r²SCAN's energies, in the same gap, has (+3/+2) at 4.63 eV; (+2/+1) at 4.89 eV; (+1/0) at 5.04 eV; (0/−1) at 5.19 eV; (−1/−2) at 5.33 eV; (−2/−3) at 5.36 eV.", "At a charge of +3, it has 4 O at 2.03 to 2.17 Å, and one La atom has moved 0.7 Å away from it. At a charge of +2, with one unpaired electron and 83% of the atoms' spin on one La and two Tm, it has 5 O at 2.09 to 2.34 Å, and one La atom has moved 0.9 Å away from it. At a charge of +1, it has 5 O at 2.09 to 2.29 Å, and one La atom has moved 1.0 Å away from it. At a charge of 0, with one unpaired electron and 79% of the atoms' spin on one La and two Tm, it has 5 O at 2.17 to 2.44 Å and 1 La at 2.57 Å, and one La atom has moved 1.0 Å away from it. At a charge of −1, with two unpaired electrons and 77% of the atoms' spin on one La and two Tm, it has 5 O at 2.17 to 2.39 Å and 1 La at 2.62 Å, and one La atom has moved 1.0 Å away from it.", "At a charge of −3 at least one starting structure didn't settle, or rearranged the whole cell, and is left out. Much of the conduction-band bottom lies on La, whose 4f levels r²SCAN misplaces, so the defect's levels are less sure than usual.", "In r²SCAN another spin lay about as low at a charge of +1, −1, −2 and −3. The hybrid wasn't run with that spin, so such a charge may be more stable than it seems here.", "The charges +1, 0, −1 and −2 are stable by 0.10 eV at most, which is within this method's error, so they may not all be stable. HSE06 often makes so wide a gap too narrow, by a few tenths of an eV or, in the widest, by over 2 eV, so levels may lie further from one edge or both than is given, and one just inside the true gap may be missed.", "The remaining notes are on the crystal's structure and ground state.", "Learned potentials relaxed some other structures of this formula and put them higher, and DFT didn't calculate them, so one may still be lower."]}, "run_times": {"this_property": ["Our DFT code, r²SCAN single point (20 atoms, 36 k-points): 16 s on 4 vCPUs (Intel Xeon Platinum 8259CL).", "Our DFT code, HSE06 single point with band energies (20 atoms, 24 k-points, bands at 2 k-points): 2.2 min on 16 vCPUs (Intel Xeon).", "Our DFT code, r²SCAN single point with band energies (20 atoms, 64 k-points, bands at 4 k-points): 24 s on 4 vCPUs (Intel Xeon 6975P-C).", "Our DFT code, r²SCAN DFPT Γ-point phonons, permittivity and Born charges with their ground state (20 atoms, 36 k-points, 144-point k-mesh for the field's response in a reduced basis): 3.9 min on 16 vCPUs (AMD EPYC).", "pydefect, finite-size charge corrections, 35 runs: 2 to 3 s each on 4 vCPUs (AMD EPYC), summing to 89 s.", "Its runs, timed or not, include those on the perfect crystal, and the semilocal search for the defect's structures."]}}